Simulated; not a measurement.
{"formula": "C14H18ClNO3", "space_group": "P-1", "property": "orbital make-up of the electronic states", "method": {"name": "r²SCAN+rVV10, with Löwdin's projections of the states", "program": "our DFT code", "known_error": "In our tests on 61 crystals, our DFT code and VASP agreed within 0.05 eV on a centre and 1 point on a share nine times in ten, but another choice of orbitals often changes a share by 10 to 60% of itself, and typically moves a centre by 0.1 eV, or by 0.3 for an early metal's d and 0.7 for a metal's p."}, "notes": ["Our DFT code projects the states on free atoms' orbitals, made orthogonal by Löwdin's method, and our own script averages over energy, so counts and shares are approximate.", "A shell's centre is the mean energy of the middle 80% of its filled states, over all its element's atoms, and its marks are the means around their 10% and 90% points. Its count includes its share of the bonds, so a formally empty shell has one too.", "Energies are from the valence-band top, and states are counted down to −12 eV. A shell may have gaps between its marks, so its centre is a mean and needn't be a level. Weight in a distant band can pull a mark far out, and the centre too.", "The shares of the highest filled and the lowest empty state are means over any states that are degenerate with them. Those within 0.3 eV can differ, since a flatter band nearby can outweigh that state.", "The rest of the states lies in shells that aren't named, such as most elements' outer s, or in no orbital, as between the atoms.", "The remaining notes are on the crystal's structure and ground state.", "In a crystal of molecules, the gap in r²SCAN+rVV10 was typically 35 to 45% narrower than by G₀W₀ in our tests."], "caution": "Some of these results are doubtful; see the notes after them.", "structure": {"cell": {"a": 6.687, "b": 9.869, "c": 11.063, "alpha": 86.61, "beta": 78.77, "gamma": 73.64}, "sites": [["C", "2i", 0.0109, 0.3218, 0.0458], ["C", "2i", 0.0426, 0.3683, 0.1542], ["C", "2i", 0.0678, 0.1291, 0.5555], ["C", "2i", 0.0697, 0.2768, 0.5764], ["C", "2i", 0.1152, 0.1845, 0.0067], ["C", "2i", 0.1807, 0.2793, 0.2251], ["C", "2i", 0.2495, 0.0941, 0.0757], ["C", "2i", 0.2818, 0.3127, 0.5352], ["C", "2i", 0.2843, 0.1408, 0.1837], ["C", "2i", 0.3713, 0.2656, 0.4008], ["C", "2i", 0.4298, 0.2399, 0.6212], ["C", "2i", 0.4251, 0.6935, 0.6517], ["C", "2i", 0.4564, 0.7403, 0.1938], ["C", "2i", 0.4747, 0.628, 0.1032], ["H", "2i", 0.0417, 0.5252, 0.8137], ["H", "2i", 0.077, 0.8911, 0.3928], ["H", "2i", 0.0932, 0.608, 1.0088], ["H", "2i", 0.0716, 0.1173, 0.4573], ["H", "2i", 0.1449, 0.4365, 0.344], ["H", "2i", 0.2094, 0.0518, 0.5768], ["H", "2i", 0.2495, 0.4271, 0.543], ["H", "2i", 0.2932, 0.7851, 0.2394], ["H", "2i", 0.3269, -0.013, 0.0445], ["H", "2i", 0.3, 0.7428, 0.5996], ["H", "2i", 0.3898, 0.0679, 0.236], ["H", "2i", 0.3597, 0.4217, 0.9361], ["H", "2i", 0.3676, 0.7284, 0.7473], ["H", "2i", 0.4034, 0.1509, 0.399], ["H", "2i", 0.395, 0.6766, 0.0278], ["H", "2i", 0.4009, 0.5473, 0.1466], ["H", "2i", 0.4533, 0.579, 0.6501], ["H", "2i", 0.5215, 0.8249, 0.151], ["O", "2i", 0.089, 0.6338, 0.3773], ["O", "2i", 0.4197, 0.3245, 0.7129], ["O", "2i", 0.4613, 0.8815, 0.39], ["N", "2i", 0.2, 0.3298, 0.3342], ["Cl", "2i", 0.0813, 0.1247, 0.8688]], "relaxed_in": "r²SCAN+rVV10", "starting_structure": "a measured one from the Crystallography Open Database"}, "values": {"filled_shells": {"C 2p": {"electrons_per_atom": 2.7, "centre_eV": -5.71, "lower_mark_eV": -9.5, "upper_mark_eV": -2.4}, "H 1s": {"electrons_per_atom": 0.7, "centre_eV": -5.94, "lower_mark_eV": -10.1, "upper_mark_eV": -3.7}, "O 2p": {"electrons_per_atom": 4.4, "centre_eV": -4.9, "lower_mark_eV": -8.6, "upper_mark_eV": -1.9}, "N 2p": {"electrons_per_atom": 3.8, "centre_eV": -5.35, "lower_mark_eV": -10.3, "upper_mark_eV": -0.1}, "Cl 3p": {"electrons_per_atom": 5.1, "centre_eV": -3.85, "lower_mark_eV": -7.2, "upper_mark_eV": -2.3}}, "shares_within_0.3_eV_of_the_valence_band_top_percent": {"C 2p": 54, "N 2p": 34, "Cl 3p": 8, "H 1s": 1, "O 2p": 1, "the rest": 3}, "shares_within_0.3_eV_of_the_conduction_band_bottom_percent": {"C 2p": 56, "O 2p": 31, "H 1s": 7, "the rest": 6}, "shares_of_the_highest_filled_state_percent": {"C 2p": 55, "N 2p": 31, "Cl 3p": 9, "H 1s": 1, "O 2p": 1, "the rest": 3}, "shares_of_the_lowest_empty_state_percent": {"C 2p": 55, "O 2p": 30, "H 1s": 8, "the rest": 6}}, "ground_state": {"method": "r²SCAN+rVV10", "program": "our DFT code", "energy_above_hull_meV_per_atom": 195, "magnetic_order": "none"}, "notes_on_the_results": {"notes": ["What a shell has below the lowest energy that is counted, as in the 2s bands of N, O and F, is left out, so its count can be short. That limit may run through a band here, so the marks and centres of H 1s and N 2p may depend on it.", "The remaining notes are on the crystal's structure and ground state.", "Its volume ends 9% smaller than in the measured structure from which it began. The calculation leaves out thermal and zero-point expansion."]}, "run_times": {"this_property": ["Our DFT code, r²SCAN+rVV10 single point with density of states (74 atoms, 36 k-points, 270-point k-mesh for the density of states): 1.7 min on 16 vCPUs (AMD EPYC)."]}}